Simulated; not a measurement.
{"formula": "Y2Hf2O5Se2", "space_group": "I4/mmm", "property": "point defect", "of": {"defect": "N on O's site", "site": ["O", "8g", 0, 0.5, 0.1031]}, "method": {"name": "r²SCAN supercell at one k-point, searched from several starting structures in PBEsol, relaxed in VASP, given its energies by single points in our DFT code, corrected for its size, and set against HSE06's band edges", "program": "VASP 6.6.1 for the supercells' structures, with our DFT code for their energies, our DFT code for the band edges and the permittivity, and pydefect 0.10.1 for the correction", "known_error": "Twenty-four acceptors' levels were 0.26 eV from measured ones on average, and mostly too deep, and localised holes were up to 0.8 eV too deep; formation energies were 0.5 eV off for Schottky and Frenkel pairs, nearly all in halides, and a like calculation of neutral oxygen vacancies was 0.8 eV off. All those tests but the oxygen vacancies' had VASP's energies for the supercells, and not our DFT code's. The cells weren't relaxed again in our DFT code, which would usually change the energies only slightly."}, "notes": ["The remaining notes are on the crystal's structure and ground state.", "The gap in r²SCAN is typically 20 to 30% too narrow, by our tests.", "With spin–orbit coupling a gap in r²SCAN is usually too narrow, so it needn't be nearer the real one than the gap without."], "caution": "Some of these results are doubtful; see the notes after them.", "structure": {"cell": {"a": 3.944, "c": 24.362}, "sites": [["Y", "4e", 0, 0, 0.3343], ["Hf", "4e", 0, 0, 0.0796], ["O", "2a", 0, 0, 0], ["O", "8g", 0, 0.5, 0.1031], ["Se", "4e", 0, 0, 0.2065]], "relaxed_in": "r²SCAN", "starting_structure": "a calculated one, made by putting other elements into a structure from the Materials Project or the Crystallography Open Database and relaxing it with the learned potential PET-OMat"}, "values": {"host_band_gap_eV": 3.1, "stable_charges": [0, -1], "further_charges_may_be_stable": true, "transition_levels": [{"charges": "0/-1", "above_valence_band_eV": 0.28, "below_conduction_band_eV": 2.82}], "formation_energy_with_fermi_level_at_valence_band_top_eV": {"0": 1.5, "-1": 1.77}, "formation_energy_with_fermi_level_in_mid_gap_eV": 0.23, "growth_for_these_energies": {"favours_the_defect": "most", "chemical_potentials_from_elements_at_0_K_eV": {"N": -1.03, "O": -4.11}, "in_equilibrium_with": ["the phases into which the crystal would decompose, in its place", "N₂ gas at 1000 K and 1 bar", "solid HfO₂ from the Materials Project", "solid Y₂Se₃ from the Materials Project", "solid Y₂O₂Se from the Materials Project", "solid Hf₂N₂Se (structure by analogy)"]}, "unpaired_electrons": {"0": 1, "-1": 0}}, "ground_state": {"method": "r²SCAN", "program": "our DFT code", "energy_above_hull_meV_per_atom": 35, "magnetic_order": "none"}, "notes_on_the_results": {"notes": ["Charges from +1 to −1 were calculated, in a supercell of 99 atoms whose images lie 11.8 Å apart. There, at one mean-value k-point, away from Γ, VASP relaxed ten defect structures with PBEsol, and then, with r²SCAN, the best at each charge that the defect held. A relaxation stops, often at its first step in the second functional, once it is predicted to gain under 4 meV more in the first or 8 meV in the second, and that gain is counted. One that runs out of steps may have up to 50 meV left. The size correction (after Kumagai and Oba) uses a static permittivity of 13.2 to 16.7 by axis. Of two sites it is on the one that is lowest at a charge of −1, by 0.50 eV in PBEsol. Its other charges were started only there, and on another site its levels may differ.", "Aligned by the mean electrostatic potential, HSE06's valence-band top lies 0.28 eV below r²SCAN's, and its conduction-band bottom 0.23 eV above r²SCAN's, whose gap is 2.60 eV with the supercell's settings. These values leave out spin–orbit coupling, which narrows the ground state's gap by 0.14 eV. Unless it is said below, a deep level stays put while those edges move, so its depth changes by that edge's shift.", "The formation energies and levels are from single points in our DFT code with r²SCAN, at the same k-point, on the structures that VASP relaxed: the perfect cell's and the defect's at charges of +1 and −1, and also as the trapped hole distorts it. The elements' energies are our DFT code's too, as the chemical potentials are. The structures, the spins, the orbitals that decide which states count and the relaxation that follows a capture are VASP's. So are r²SCAN's own gap and band edges above.", "At the level (0/−1) the hole is localised on a pair of Se that were 3.48 Å apart, though it is at the point of spreading. Its energy is taken from the orbital that it empties, in the distorted cell with that orbital filled, since r²SCAN would spread it out, and moves with the valence-band top from r²SCAN to HSE06. In our tests holes that spread this far over their neighbours came out 0.2 to 0.3 eV too deep in a cell of the usual size. So this acceptor may really be shallow. It isn't known whether the defect can turn positive, since no starting structure put a second hole into the first one's distortion.", "At a charge of −1, it has 2 Hf at 2.03 Å and 2 Y at 2.38 Å, where O had 2 Hf at 2.05 Å and 2 Y at 2.49 Å. At a charge of 0 the defect has the localised hole. It is shared by two Se, which close from 3.48 to 3.08 Å and hold 32% and 24% of its orbital.", "These energies put the crystal 35 meV per atom above its competing phases of other formulas, so it is taken as level with them, which narrows the chemical potentials' range or fixes them.", "The following capture's numbers are only for information, and aren't settled, since the carrier is loosely trapped, and in GaN such a one's emission came out 0.8 eV too low. At a charge of 0 the defect can capture an electron from the conduction-band bottom, which frees 2.82 eV. The atoms then move, by 3.8 amu^½ Å in mass-weighted distance, and give 0.78 eV to phonons, so the emission peaks at 2.05 eV. Of that relaxation, 0.19 eV is the correction for the cell's size, mostly for the ions' polarisation beyond it. The motion and its forces are only those within the cell. By the forces that set off that motion, the phonons' mean energy is 33 meV, and so the Huang–Rhys factor is 24. That makes the band 0.38 eV wide at half its height in the cold, and 0.50 eV at 300 K. The two states' parabolas cross 1.3 eV up, which is the classical barrier to capture without light. Any error in HSE06's gap passes into these energies.", "With the Fermi level at the valence-band top, the formation energy is 3.66 eV at a charge of +1. By these runs that charge is never stable, and in a larger cell the defect may not keep it.", "N₂ and O₂ are taken as no richer than at 1000 K and 1 bar, and all else is at 0 K. With the Fermi level less than 1.32 eV below the conduction-band bottom its energy is below zero, so it would form until it had pushed the Fermi level back.", "Only the nearest neighbours are listed, so longer bonds may be left out. HSE06 often makes so wide a gap too narrow, by a few tenths of an eV or, in the widest, by over 2 eV, so levels may lie further from one edge or both than is given, and one just inside the true gap may be missed. The edges' error also passes into the formation energies of charged states, and of those with a shallow or localised carrier."]}, "run_times": {"this_property": ["Our DFT code, HSE06 single point (11 atoms, 49 k-points): 27 s on 16 vCPUs (AMD EPYC).", "Our DFT code, r²SCAN single point with band energies (11 atoms, 144 k-points, bands at 4 k-points): 10 s on 4 vCPUs (AMD EPYC).", "Our DFT code, r²SCAN DFPT Γ-point phonons, permittivity and Born charges with their ground state (11 atoms, 100 k-points, further k-points of its own for the field's response): 35 s on 16 vCPUs (AMD EPYC).", "pydefect, finite-size charge corrections, 15 runs: 2 to 5 s each on 4 vCPUs (AMD EPYC), summing to 43 s.", "Our DFT code, r²SCAN single point, 4 runs (99 atoms, 1 k-point): from 70 s (charged cell) to 3.5 min on 4 vCPUs (Intel Xeon), summing to 9.2 min.", "Our DFT code, r²SCAN single point with band energies (11 atoms, 144 k-points, bands at 19 k-points): 13 s on 4 vCPUs (Intel Xeon).", "Its runs, timed or not, include those on the perfect crystal, and any on an element, but not those behind its hull of competing phases."]}}